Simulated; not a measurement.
{"series": "On surfaces of Al₂O₃ that end in a halide, SiCl₃(CH₃) hands one Cl to a metal atom, and leaves with one of the surface's halogen atoms", "what_changes": "the face or the site", "about": "These values are gathered from the members' own records, and the series may have further members that aren't given here. A pair of members is compared in the methods that have both. The methods disagree on it if two put it in opposite orders, each by more than any stated margin, and it's otherwise too close to tell if one is within that margin. Signs are counted likewise. A percentage is null where the mean size is within the margin. Agreement between methods doesn't show that they're right.", "quantities": [{"quantity": "the barrier from the lowest earlier minimum on the surface to the saddle, in eV", "methods_and_checks": ["A model of a step in thermal atomic layer etching. Materials and reagents are varied systematically, so this pair needn't be a known or workable etch. A star marks what is bound to the surface. Each gas is the one written molecule, though some would condense or form dimers, as those of Al and Ga do strongly. Plane-wave PAW DFT on slabs in the DFT code, with no zero-point terms. A learned potential proposed the structures, r²SCAN+rVV10 converged them, and any other method is a single point on those. This sort missed our check against the temperatures at which chlorosilanes begin to exchange Cl for F on fluoride powders, which tests only an order. Over 14 cases, the path's highest point over the free reagent in r²SCAN+rVV10 put 16 of 22 like pairs (73%) in the measured order, where the mark was 75% and chance gives 50%. No other reagent or sort of surface was tested. Si(CH₃)₄, which doesn't react, lay above SiCl₄ on 5 of the 5 fluorides that have both values, where the mark was 5 of 6. No single step's measured barrier was found. RPBE has no dispersion term, so can put a state that dispersion binds, as it does a large adsorbed molecule, far too high. The methods' agreement is therefore also counted without it. A search with twice the effort and another seed led DFT to a highest saddle or a product over 0.1 eV lower in 8 of 28 repeated cases (by up to 1.19 eV), and to another sort of outcome in 3. On bare oxides alone, it found a lower one in 4 of 7. "], "members": [{"member": "amorphous Al₂O₃ with 7.2 F per nm²", "note": "F* + SiCl₃(CH₃) → Cl* + SiFCl₂(CH₃). Si goes to a terminal F of the same Al atom. It's on the prepared surface, which can rebuild to a lower form. Its own record lists a doubt. It counts from the gas bound at another site.", "r²SCAN+rVV10": 0.68, "HSE06-D3(BJ)": 0.75, "rev-vdW-DF2": 0.68, "RPBE": 0.7, "ωB97M-V": 0.72}, {"member": "fluorinated α-Al₂O₃(0001), with 10.2 F per nm²", "note": "F* + SiCl₃(CH₃) → Cl* + SiFCl₂(CH₃). Si goes to a terminal F of the same Al atom. It's on the prepared surface, which can rebuild to a lower form. Its own record lists a doubt. It counts from the gas bound at another site.", "r²SCAN+rVV10": 0.59, "HSE06-D3(BJ)": 0.57, "rev-vdW-DF2": 0.53, "RPBE": 0.53, "ωB97M-V": 0.6}, {"member": "fluorinated α-Al₂O₃(0001), with 15.3 F per nm²", "note": "F* + SiCl₃(CH₃) → Cl* + SiFCl₂(CH₃). Si goes to a bridging F of the same Al atom. The path also pulls the metal atom from its site. No path was converged up to one of its minima, so a higher saddle may lie there. Its path ends far above the lowest product."}], "agreement": {"margin": 0.03, "all methods but RPBE": {"on_each_member's_sign": {"agree": 2, "disagree": 0}, "on_each_pair's_order": {"agree": 1, "disagree": 0}}, "all methods": {"on_each_member's_sign": {"agree": 2, "disagree": 0}, "on_each_pair's_order": {"agree": 1, "disagree": 0}}, "HSE06-D3(BJ) against r²SCAN+rVV10": {"on_each_member's_sign": {"agree": 2, "disagree": 0}, "on_each_pair's_order": {"agree": 1, "disagree": 0}, "mean_difference": 0.025, "mean_absolute_difference_as_percent_of_the_mean_size": 7.1, "mean_absolute_difference_in_changes_between_members_as_percent_of_their_mean_size": 100.0}, "rev-vdW-DF2 against r²SCAN+rVV10": {"on_each_member's_sign": {"agree": 2, "disagree": 0}, "on_each_pair's_order": {"agree": 1, "disagree": 0}, "mean_difference": -0.03, "mean_absolute_difference_as_percent_of_the_mean_size": 4.7, "mean_absolute_difference_in_changes_between_members_as_percent_of_their_mean_size": 66.7}, "ωB97M-V against r²SCAN+rVV10": {"on_each_member's_sign": {"agree": 2, "disagree": 0}, "on_each_pair's_order": {"agree": 1, "disagree": 0}, "mean_difference": 0.025, "mean_absolute_difference_as_percent_of_the_mean_size": 3.9, "mean_absolute_difference_in_changes_between_members_as_percent_of_their_mean_size": 33.3}, "RPBE against r²SCAN+rVV10": {"on_each_member's_sign": {"agree": 2, "disagree": 0}, "on_each_pair's_order": {"agree": 1, "disagree": 0}, "mean_difference": -0.02, "mean_absolute_difference_as_percent_of_the_mean_size": 6.3, "mean_absolute_difference_in_changes_between_members_as_percent_of_their_mean_size": 88.9}}}, {"quantity": "the largest rise on the whole way from the reactants to the products, any desorption included, in eV", "methods_and_checks": ["A model of a step in thermal atomic layer etching. Materials and reagents are varied systematically, so this pair needn't be a known or workable etch. A star marks what is bound to the surface. Each gas is the one written molecule, though some would condense or form dimers, as those of Al and Ga do strongly. Plane-wave PAW DFT on slabs in the DFT code, with no zero-point terms. A learned potential proposed the structures, r²SCAN+rVV10 converged them, and any other method is a single point on those. This sort missed our check against the temperatures at which chlorosilanes begin to exchange Cl for F on fluoride powders, which tests only an order. Over 14 cases, the path's highest point over the free reagent in r²SCAN+rVV10 put 16 of 22 like pairs (73%) in the measured order, where the mark was 75% and chance gives 50%. No other reagent or sort of surface was tested. Si(CH₃)₄, which doesn't react, lay above SiCl₄ on 5 of the 5 fluorides that have both values, where the mark was 5 of 6. No single step's measured barrier was found. RPBE has no dispersion term, so can put a state that dispersion binds, as it does a large adsorbed molecule, far too high. The methods' agreement is therefore also counted without it. A search with twice the effort and another seed led DFT to a highest saddle or a product over 0.1 eV lower in 8 of 28 repeated cases (by up to 1.19 eV), and to another sort of outcome in 3. On bare oxides alone, it found a lower one in 4 of 7. "], "members": [{"member": "amorphous Al₂O₃ with 7.2 F per nm²", "note": "F* + SiCl₃(CH₃) → Cl* + SiFCl₂(CH₃). Si goes to a terminal F of the same Al atom. It's on the prepared surface, which can rebuild to a lower form. In r²SCAN+rVV10 it is the leaving molecule's desorption (with any later settling of the surface), after the exchange, from the most strongly bound state that a separate search found, into which no path was calculated. Along the path alone it's 0.68 eV. Its own record lists a doubt.", "r²SCAN+rVV10": 0.89, "HSE06-D3(BJ)": 0.92, "rev-vdW-DF2": 0.74, "RPBE": 0.81, "ωB97M-V": 0.9}, {"member": "fluorinated α-Al₂O₃(0001), with 10.2 F per nm²", "note": "F* + SiCl₃(CH₃) → Cl* + SiFCl₂(CH₃). Si goes to a terminal F of the same Al atom. It's on the prepared surface, which can rebuild to a lower form. In r²SCAN+rVV10 it is the leaving molecule's desorption (with any later settling of the surface), after the exchange, from the most strongly bound state that a separate search found, into which no path was calculated. Along the path alone it's 0.59 eV. Its own record lists a doubt.", "r²SCAN+rVV10": 0.76, "HSE06-D3(BJ)": 0.73, "rev-vdW-DF2": 0.58, "RPBE": 1.0, "ωB97M-V": 0.77}, {"member": "fluorinated α-Al₂O₃(0001), with 15.3 F per nm²", "note": "F* + SiCl₃(CH₃) → Cl* + SiFCl₂(CH₃). Si goes to a bridging F of the same Al atom. The path also pulls the metal atom from its site. No path was converged up to one of its minima, so a higher saddle may lie there. Its path ends far above the lowest product."}], "agreement": {"margin": 0.03, "all methods but RPBE": {"on_each_member's_sign": {"agree": 2, "disagree": 0}, "on_each_pair's_order": {"agree": 1, "disagree": 0}}, "all methods": {"on_each_member's_sign": {"agree": 2, "disagree": 0}, "on_each_pair's_order": {"agree": 0, "disagree": 1}}, "HSE06-D3(BJ) against r²SCAN+rVV10": {"on_each_member's_sign": {"agree": 2, "disagree": 0}, "on_each_pair's_order": {"agree": 1, "disagree": 0}, "mean_difference": 0.0, "mean_absolute_difference_as_percent_of_the_mean_size": 3.6, "mean_absolute_difference_in_changes_between_members_as_percent_of_their_mean_size": 46.2}, "rev-vdW-DF2 against r²SCAN+rVV10": {"on_each_member's_sign": {"agree": 2, "disagree": 0}, "on_each_pair's_order": {"agree": 1, "disagree": 0}, "mean_difference": -0.165, "mean_absolute_difference_as_percent_of_the_mean_size": 20.0, "mean_absolute_difference_in_changes_between_members_as_percent_of_their_mean_size": 23.1}, "ωB97M-V against r²SCAN+rVV10": {"on_each_member's_sign": {"agree": 2, "disagree": 0}, "on_each_pair's_order": {"agree": 1, "disagree": 0}, "mean_difference": 0.01, "mean_absolute_difference_as_percent_of_the_mean_size": 1.2, "mean_absolute_difference_in_changes_between_members_as_percent_of_their_mean_size": 0.0}, "RPBE against r²SCAN+rVV10": {"on_each_member's_sign": {"agree": 2, "disagree": 0}, "on_each_pair's_order": {"agree": 0, "disagree": 1}, "mean_difference": 0.08, "mean_absolute_difference_as_percent_of_the_mean_size": 19.4, "mean_absolute_difference_in_changes_between_members_as_percent_of_their_mean_size": 246.2}}}, {"quantity": "the saddle's energy from the gas, in eV", "methods_and_checks": ["A model of a step in thermal atomic layer etching. Materials and reagents are varied systematically, so this pair needn't be a known or workable etch. A star marks what is bound to the surface. Each gas is the one written molecule, though some would condense or form dimers, as those of Al and Ga do strongly. Plane-wave PAW DFT on slabs in the DFT code, with no zero-point terms. A learned potential proposed the structures, r²SCAN+rVV10 converged them, and any other method is a single point on those. This sort missed our check against the temperatures at which chlorosilanes begin to exchange Cl for F on fluoride powders, which tests only an order. Over 14 cases, the path's highest point over the free reagent in r²SCAN+rVV10 put 16 of 22 like pairs (73%) in the measured order, where the mark was 75% and chance gives 50%. No other reagent or sort of surface was tested. Si(CH₃)₄, which doesn't react, lay above SiCl₄ on 5 of the 5 fluorides that have both values, where the mark was 5 of 6. No single step's measured barrier was found. RPBE has no dispersion term, so can put a state that dispersion binds, as it does a large adsorbed molecule, far too high. The methods' agreement is therefore also counted without it. A search with twice the effort and another seed led DFT to a highest saddle or a product over 0.1 eV lower in 8 of 28 repeated cases (by up to 1.19 eV), and to another sort of outcome in 3. On bare oxides alone, it found a lower one in 4 of 7. "], "members": [{"member": "amorphous Al₂O₃ with 7.2 F per nm²", "note": "F* + SiCl₃(CH₃) → Cl* + SiFCl₂(CH₃). Si goes to a terminal F of the same Al atom. It's on the prepared surface, which can rebuild to a lower form. Its own record lists a doubt.", "r²SCAN+rVV10": -0.02, "HSE06-D3(BJ)": -0.07, "rev-vdW-DF2": 0.07, "RPBE": 0.81, "ωB97M-V": -0.01}, {"member": "fluorinated α-Al₂O₃(0001), with 10.2 F per nm²", "note": "F* + SiCl₃(CH₃) → Cl* + SiFCl₂(CH₃). Si goes to a terminal F of the same Al atom. It's on the prepared surface, which can rebuild to a lower form. Its own record lists a doubt.", "r²SCAN+rVV10": 0.05, "HSE06-D3(BJ)": 0.01, "rev-vdW-DF2": 0.15, "RPBE": 1.0, "ωB97M-V": 0.04}, {"member": "fluorinated α-Al₂O₃(0001), with 15.3 F per nm²", "note": "F* + SiCl₃(CH₃) → Cl* + SiFCl₂(CH₃). Si goes to a bridging F of the same Al atom. The path also pulls the metal atom from its site. No path was converged up to one of its minima, so a higher saddle may lie there. Its path ends far above the lowest product."}], "agreement": {"margin": 0.03, "all methods but RPBE": {"on_each_member's_sign": {"agree": 0, "disagree": 1, "too_close_to_tell": 1}, "on_each_pair's_order": {"agree": 1, "disagree": 0}}, "all methods": {"on_each_member's_sign": {"agree": 0, "disagree": 1, "too_close_to_tell": 1}, "on_each_pair's_order": {"agree": 1, "disagree": 0}}, "HSE06-D3(BJ) against r²SCAN+rVV10": {"on_each_member's_sign": {"agree": 0, "disagree": 0, "too_close_to_tell": 2}, "on_each_pair's_order": {"agree": 1, "disagree": 0}, "mean_difference": -0.045, "mean_absolute_difference_as_percent_of_the_mean_size": 128.6, "mean_absolute_difference_in_changes_between_members_as_percent_of_their_mean_size": 14.3}, "rev-vdW-DF2 against r²SCAN+rVV10": {"on_each_member's_sign": {"agree": 1, "disagree": 0, "too_close_to_tell": 1}, "on_each_pair's_order": {"agree": 1, "disagree": 0}, "mean_difference": 0.095, "mean_absolute_difference_as_percent_of_the_mean_size": 271.4, "mean_absolute_difference_in_changes_between_members_as_percent_of_their_mean_size": 14.3}, "ωB97M-V against r²SCAN+rVV10": {"on_each_member's_sign": {"agree": 1, "disagree": 0, "too_close_to_tell": 1}, "on_each_pair's_order": {"agree": 1, "disagree": 0}, "mean_difference": 0.0, "mean_absolute_difference_as_percent_of_the_mean_size": 28.6, "mean_absolute_difference_in_changes_between_members_as_percent_of_their_mean_size": 28.6}, "RPBE against r²SCAN+rVV10": {"on_each_member's_sign": {"agree": 1, "disagree": 0, "too_close_to_tell": 1}, "on_each_pair's_order": {"agree": 1, "disagree": 0}, "mean_difference": 0.89, "mean_absolute_difference_as_percent_of_the_mean_size": 2542.9, "mean_absolute_difference_in_changes_between_members_as_percent_of_their_mean_size": 171.4}}}, {"quantity": "the adsorption energy, in eV", "methods_and_checks": ["A model of a step in thermal atomic layer etching. Materials and reagents are varied systematically, so this pair needn't be a known or workable etch. A star marks what is bound to the surface. Each gas is the one written molecule, though some would condense or form dimers, as those of Al and Ga do strongly. Plane-wave PAW DFT on slabs in the DFT code, with no zero-point terms. A learned potential proposed the structures, r²SCAN+rVV10 converged them, and any other method is a single point on those. This sort missed our check against the temperatures at which chlorosilanes begin to exchange Cl for F on fluoride powders, which tests only an order. Over 14 cases, the path's highest point over the free reagent in r²SCAN+rVV10 put 16 of 22 like pairs (73%) in the measured order, where the mark was 75% and chance gives 50%. No other reagent or sort of surface was tested. Si(CH₃)₄, which doesn't react, lay above SiCl₄ on 5 of the 5 fluorides that have both values, where the mark was 5 of 6. No single step's measured barrier was found. RPBE has no dispersion term, so can put a state that dispersion binds, as it does a large adsorbed molecule, far too high. The methods' agreement is therefore also counted without it. A search with twice the effort and another seed led DFT to a highest saddle or a product over 0.1 eV lower in 8 of 28 repeated cases (by up to 1.19 eV), and to another sort of outcome in 3. On bare oxides alone, it found a lower one in 4 of 7. "], "members": [{"member": "amorphous Al₂O₃ with 7.2 F per nm²", "note": "F* + SiCl₃(CH₃) → Cl* + SiFCl₂(CH₃). It's on the prepared surface, which can rebuild to a lower form. Its own record lists a doubt.", "r²SCAN+rVV10": -0.7, "HSE06-D3(BJ)": -0.81, "rev-vdW-DF2": -0.6, "RPBE": 0.11, "ωB97M-V": -0.73}, {"member": "fluorinated α-Al₂O₃(0001), with 10.2 F per nm²", "note": "F* + SiCl₃(CH₃) → Cl* + SiFCl₂(CH₃). It's on the prepared surface, which can rebuild to a lower form. Its own record lists a doubt.", "r²SCAN+rVV10": -0.54, "HSE06-D3(BJ)": -0.56, "rev-vdW-DF2": -0.39, "RPBE": 0.47, "ωB97M-V": -0.56}, {"member": "fluorinated α-Al₂O₃(0001), with 15.3 F per nm²", "note": "F* + SiCl₃(CH₃) → Cl* + SiFCl₂(CH₃). Its own record lists a doubt.", "r²SCAN+rVV10": -0.33, "HSE06-D3(BJ)": -0.45, "rev-vdW-DF2": -0.29, "RPBE": 0.18, "ωB97M-V": -0.36}], "agreement": {"margin": 0.03, "all methods but RPBE": {"on_each_member's_sign": {"agree": 3, "disagree": 0}, "on_each_pair's_order": {"agree": 3, "disagree": 0}}, "all methods": {"on_each_member's_sign": {"agree": 0, "disagree": 3}, "on_each_pair's_order": {"agree": 2, "disagree": 1}}, "HSE06-D3(BJ) against r²SCAN+rVV10": {"on_each_member's_sign": {"agree": 3, "disagree": 0}, "on_each_pair's_order": {"agree": 3, "disagree": 0}, "mean_difference": -0.0833, "mean_absolute_difference_as_percent_of_the_mean_size": 15.9, "mean_absolute_difference_in_changes_between_members_as_percent_of_their_mean_size": 27.0}, "rev-vdW-DF2 against r²SCAN+rVV10": {"on_each_member's_sign": {"agree": 3, "disagree": 0}, "on_each_pair's_order": {"agree": 3, "disagree": 0}, "mean_difference": 0.0967, "mean_absolute_difference_as_percent_of_the_mean_size": 18.5, "mean_absolute_difference_in_changes_between_members_as_percent_of_their_mean_size": 29.7}, "ωB97M-V against r²SCAN+rVV10": {"on_each_member's_sign": {"agree": 3, "disagree": 0}, "on_each_pair's_order": {"agree": 3, "disagree": 0}, "mean_difference": -0.0267, "mean_absolute_difference_as_percent_of_the_mean_size": 5.1, "mean_absolute_difference_in_changes_between_members_as_percent_of_their_mean_size": 2.7}, "RPBE against r²SCAN+rVV10": {"on_each_member's_sign": {"agree": 0, "disagree": 3}, "on_each_pair's_order": {"agree": 2, "disagree": 1}, "mean_difference": 0.777, "mean_absolute_difference_as_percent_of_the_mean_size": 148.4, "mean_absolute_difference_in_changes_between_members_as_percent_of_their_mean_size": 135.1}}}, {"quantity": "the reaction energy, in eV", "methods_and_checks": ["A model of a step in thermal atomic layer etching. Materials and reagents are varied systematically, so this pair needn't be a known or workable etch. A star marks what is bound to the surface. Each gas is the one written molecule, though some would condense or form dimers, as those of Al and Ga do strongly. Plane-wave PAW DFT on slabs in the DFT code, with no zero-point terms. A learned potential proposed the structures, r²SCAN+rVV10 converged them, and any other method is a single point on those. This sort missed our check against the temperatures at which chlorosilanes begin to exchange Cl for F on fluoride powders, which tests only an order. Over 14 cases, the path's highest point over the free reagent in r²SCAN+rVV10 put 16 of 22 like pairs (73%) in the measured order, where the mark was 75% and chance gives 50%. No other reagent or sort of surface was tested. Si(CH₃)₄, which doesn't react, lay above SiCl₄ on 5 of the 5 fluorides that have both values, where the mark was 5 of 6. No single step's measured barrier was found. RPBE has no dispersion term, so can put a state that dispersion binds, as it does a large adsorbed molecule, far too high. The methods' agreement is therefore also counted without it. A search with twice the effort and another seed led DFT to a highest saddle or a product over 0.1 eV lower in 8 of 28 repeated cases (by up to 1.19 eV), and to another sort of outcome in 3. On bare oxides alone, it found a lower one in 4 of 7. "], "members": [{"member": "amorphous Al₂O₃ with 7.2 F per nm²", "note": "F* + SiCl₃(CH₃) → Cl* + SiFCl₂(CH₃). It's on the prepared surface, which can rebuild to a lower form. Its own record lists a doubt.", "r²SCAN+rVV10": -0.29, "HSE06-D3(BJ)": -0.29, "rev-vdW-DF2": -0.22, "RPBE": -0.16, "ωB97M-V": -0.3}, {"member": "fluorinated α-Al₂O₃(0001), with 10.2 F per nm²", "note": "F* + SiCl₃(CH₃) → Cl* + SiFCl₂(CH₃). It's on the prepared surface, which can rebuild to a lower form. Its own record lists a doubt.", "r²SCAN+rVV10": -0.32, "HSE06-D3(BJ)": -0.34, "rev-vdW-DF2": -0.26, "RPBE": -0.2, "ωB97M-V": -0.33}, {"member": "fluorinated α-Al₂O₃(0001), with 15.3 F per nm²", "note": "F* + SiCl₃(CH₃) → Cl* + SiFCl₂(CH₃). The surface after is in the lowest form that was found with the ligand on that atom, and not the path's own. Its own record lists a doubt.", "r²SCAN+rVV10": 0.63, "rev-vdW-DF2": 0.64, "RPBE": 0.85, "HSE06-D3(BJ)": 0.53, "ωB97M-V": 0.57}], "agreement": {"margin": 0.03, "all methods but RPBE": {"on_each_member's_sign": {"agree": 3, "disagree": 0}, "on_each_pair's_order": {"agree": 2, "disagree": 0, "too_close_to_tell": 1}}, "all methods": {"on_each_member's_sign": {"agree": 3, "disagree": 0}, "on_each_pair's_order": {"agree": 2, "disagree": 0, "too_close_to_tell": 1}}, "HSE06-D3(BJ) against r²SCAN+rVV10": {"on_each_member's_sign": {"agree": 3, "disagree": 0}, "on_each_pair's_order": {"agree": 2, "disagree": 0, "too_close_to_tell": 1}, "mean_difference": -0.04, "mean_absolute_difference_as_percent_of_the_mean_size": 9.7, "mean_absolute_difference_in_changes_between_members_as_percent_of_their_mean_size": 10.5}, "rev-vdW-DF2 against r²SCAN+rVV10": {"on_each_member's_sign": {"agree": 3, "disagree": 0}, "on_each_pair's_order": {"agree": 2, "disagree": 0, "too_close_to_tell": 1}, "mean_difference": 0.0467, "mean_absolute_difference_as_percent_of_the_mean_size": 11.3, "mean_absolute_difference_in_changes_between_members_as_percent_of_their_mean_size": 6.3}, "ωB97M-V against r²SCAN+rVV10": {"on_each_member's_sign": {"agree": 3, "disagree": 0}, "on_each_pair's_order": {"agree": 2, "disagree": 0, "too_close_to_tell": 1}, "mean_difference": -0.0267, "mean_absolute_difference_as_percent_of_the_mean_size": 6.5, "mean_absolute_difference_in_changes_between_members_as_percent_of_their_mean_size": 5.3}, "RPBE against r²SCAN+rVV10": {"on_each_member's_sign": {"agree": 3, "disagree": 0}, "on_each_pair's_order": {"agree": 2, "disagree": 0, "too_close_to_tell": 1}, "mean_difference": 0.157, "mean_absolute_difference_as_percent_of_the_mean_size": 37.9, "mean_absolute_difference_in_changes_between_members_as_percent_of_their_mean_size": 10.5}}}]}